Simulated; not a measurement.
{"formula": "Ac3Zn2CoO9", "space_group": "P-3m1", "property": "relaxed structure and formation energy", "method": {"name": "r²SCAN+U (U = 2.3 eV on Co)", "program": "dft", "known_error": "On oxides and halides with a U in our tests, it missed measured formation enthalpies by 0.03 eV per atom and volumes by 1% on average."}, "notes": ["A learned potential took the relaxation's first steps, and DFT finished it. No distortion of lower symmetry was looked for, except any that an order of spins or orbitals brings, so the crystal may be unstable against one.", "The values with spin–orbit coupling rest on a further run, with no atom moved and the spins started along c. All the others leave it out.", "The hull is built from a list of measured and predicted phases of these elements, in the same method. Most of those were relaxed by a learned potential and then loosely by DFT, which in a few left the potential's cell as it was.", "The energies of the metals with a U, and of O₂, F₂ and Cl₂, each have a shift that is fitted to measured formation enthalpies.", "The states at the Fermi level are averaged over about 0.1 eV.", "A label such as Ac1 counts that element's sites, in the structure's order.", "The formation energy is relative to hcp Zn, Co's fitted energy, fcc Ac and O₂'s fitted energy.", "Our list of phases has no other structure of this formula, so none was compared.", "Actinium has no stable isotope, so this crystal is radioactive.", "r²SCAN+U can choose the wrong magnetic order, or give one to a crystal that really has none."], "caution": "Some of these results are doubtful; see the notes after them.", "structure": {"cell": {"a": 5.563, "c": 6.844}, "sites": [["Zn", "2d", "1/3", "2/3", 0.33], ["Co", "1a", 0, 0, 0], ["Ac", "1b", 0, 0, 0.5], ["Ac", "2d", "1/3", "2/3", 0.8328], ["O", "3f", 0.5, 0, 0.5], ["O", "6i", 0.1602, 0.8398, 0.1588]], "relaxed_in": "r²SCAN+U (U = 2.3 eV on Co)", "before_relaxation": {"source": "a calculated one from the Alexandria database", "space_group": "P-3m1", "cell": {"a": 5.608, "c": 6.892}, "sites": [["Zn", "2d", "1/3", "2/3", 0.3297], ["Co", "1a", 0, 0, 0], ["Ac", "1b", 0, 0, 0.5], ["Ac", "2d", "1/3", "2/3", 0.832], ["O", "3f", 0.5, 0, 0.5], ["O", "6i", 0.1599, 0.8401, 0.1589]]}}, "values": {"formation_energy_eV_per_atom": -2.566, "energy_above_hull_meV_per_atom": 31, "band_gap_eV": 0.0, "states_at_fermi_level_per_eV_per_atom": 0.1, "unenhanced_sommerfeld_coefficient_mJ_per_K2_per_mol_of_atoms": 0.24, "density_g_per_cm3": 9.19, "volume_Å3_per_atom": 12.23, "magnetic_order": "ferrimagnetic", "kind_of_order_is_decided_in_this_method": false, "net_moment_μB_per_formula_unit": 0.0, "formation_energy_with_spin_orbit_eV_per_atom": -2.56, "band_gap_with_spin_orbit_eV": 0.0, "dimensions_of_bonding": 3, "is_polar": false, "nearest_neighbours_Å": {"Co–O": 1.89, "Zn–O": 1.98, "Ac–O": 2.78}, "neighbours": {"Zn": "6 O (3 at 1.98 and 3 at 2.04 Å) [ZnO₆ octahedron]", "Co": "6 O at 1.89 Å [CoO₆ octahedron]", "Ac1": "12 O (6 at 2.78 and 6 at 2.80 Å) [AcO₁₂ cuboctahedron]", "Ac2": "12 O (6 at 2.78 and 6 at 2.79 Å) [AcO₁₂ cuboctahedron]", "O1": "2 Zn at 1.98 Å (180° apart) and 4 Ac (2 at 2.78 and 2 at 2.79 Å)", "O2": "1 Co at 1.89 Å, 1 Zn at 2.04 Å (Co–O–Zn 180°) and 4 Ac (2 at 2.78, 1 at 2.79 and 1 at 2.80 Å)"}, "shortest_distances_of_other_pairs_Å": {"Zn–Ac": 3.4, "Co–Ac": 3.41, "Zn–Co": 3.93, "Ac–Ac": 3.94, "Zn–Zn": 3.97}, "lowest_mixture_of_other_formulas": [{"formula": "Ac2ZnCoO6", "space_group": "R-3", "share_of_atoms": 0.667, "formation_energy_eV_per_atom": -2.597, "structure_is_by_analogy": true}, {"formula": "Ac2O2(O2)", "space_group": "C2/m", "share_of_atoms": 0.2, "formation_energy_eV_per_atom": -3.186, "structure_is_by_analogy": true}, {"formula": "ZnO", "space_group": "P6_3mc", "share_of_atoms": 0.133, "formation_energy_eV_per_atom": -1.71, "structure_is_from": "the Materials Project"}], "energy_above_that_mixture_meV_per_atom": 31}, "notes_on_the_results": {"notes": ["Through its 6 O, Zn shares faces with 8 Ac, and corners with 3 Zn (Zn–O–Zn 180°) and 3 Co. Through its 6 O, Co shares faces with 8 Ac, and corners with 6 Zn. Through its 12 O, Ac1 shares faces with 6 Zn, 2 Co and 6 Ac, and corners with 12 Ac. Through its 12 O, Ac2 shares faces with 5 Zn, 3 Co and 6 Ac, and corners with 12 Ac.", "The magnetic order is undecided, since the lowest states are too close to rank with confidence.", "Occupations of the d shells' natural orbitals, out of 1 for each spin, with U = 2.3 eV on Co: Co, majority 1.00, 0.99 × 2, 0.58 × 2 and minority 0.99 × 2, 0.39 × 2, 0.16.", "The electrons with a U may settle in several states, and this is the lowest that a search found in this cell.", "It has no gap, as the valence and conduction bands overlap, by at least 0.51 eV.", "With spin–orbit coupling it has no gap, as the valence and conduction bands, of both spins together, overlap by at least 0.50 eV. Without it there is none, as they overlap by at least 0.51 eV. The two overlaps come from different k-points, so a change in them needn't all be the coupling's.", "The crystal comes out as a metal with its U, which suits insulators: a U favours moments, and an order of charges or orbitals that would open a gap can be missed."]}, "run_times": {"relaxation_and_ground_state": ["The learned potential PET-OMat, first guess at the structure, which DFT may not use (15 atoms): 10 s on 4 vCPUs (Intel Xeon).", "r²SCAN+U single point, 23 runs (15 atoms): from 18 s (36 k-points, spin-polarised, light settings) to 2.0 min (4×4×4 k-mesh, spin-polarised) on 4 vCPUs (Intel Xeon), summing to 25 min.", "r²SCAN+U single point, 13 runs (spin-polarised): from 22 s (15 atoms, 135 k-points, light settings) to 4.1 min (30 atoms, 270 k-points) on 16 vCPUs, summing to 18 min.", "r²SCAN+U single point (60 atoms, 288 k-points, spin-polarised): 13 min on 32 vCPUs (Intel Xeon).", "r²SCAN+U search for the lowest filling of the orbitals, 3 runs (15 atoms, 18 k-points, spin-polarised, light settings): 18 s to 5.0 min each on 4 vCPUs (Intel Xeon), summing to 9.2 min.", "r²SCAN+U relaxation, 4 runs (spin-polarised): from 3.2 min (15 atoms, 288 k-points, 7 steps) to 12 min (60 atoms, 60 k-points, 8 steps) on 16 vCPUs, summing to 26 min.", "r²SCAN+U single point with band energies, 4 runs (15 atoms, 486 k-points, spin-polarised): from 45 s (bands at 3 k-points) to 2.5 min (bands at 394 k-points) on 16 vCPUs (Intel Xeon), summing to 5.2 min.", "r²SCAN+U single point with density of states (15 atoms, 135 k-points, 1,080-point k-mesh for the density of states, spin-polarised): 32 s on 16 vCPUs (Intel Xeon).", "r²SCAN+U+SOC single point with density of states (15 atoms, 135 k-points, 1,080-point k-mesh for the density of states): 8.1 min on 16 vCPUs (Intel Xeon).", "r²SCAN+U+SOC single point with band energies (15 atoms, 135 k-points, bands at 15 k-points): 2.0 min on 16 vCPUs (Intel Xeon).", "Together these used 25 vCPU-hours."]}}